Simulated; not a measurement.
{"formula": "Ba2Ag2Au", "space_group": "C2/m", "property": "Mössbauer parameters", "of": {"nucleus": "197Au"}, "method": {"name": "r²SCAN", "program": "dft", "known_error": "Those of linear gold(I) were 11 to 38% too small, and those of square-planar gold(III) up to 1.9 mm/s off, most of all where the measured one is near zero."}, "notes": ["Spin–orbit coupling is left out, which can move the gradients at and beside Au. In our tests it moved some heavy elements' by next to nothing, and Bi's in Bi₂Se₃ by over half.", "The line was fitted to shifts from −1.47 to +2.45 mm/s, so one outside that range may be further off."], "values": {"sites": {"Au": {"isomer_shift_mm_per_s": null, "quadrupole_splitting_mm_per_s": 2.46, "Vzz_1e21_V_per_m2": 23.1, "asymmetry": 0.18, "Vzz_axis": "at 88° to its shortest bond (to Ag)"}}}, "structure": {"cell": {"a": 12.08, "b": 4.751, "c": 12.661, "beta": 117.89}, "sites": [["Ba", "4i", 0.0856, 0, 0.3866], ["Ba", "4i", 0.3043, 0, 0.8619], ["Ag", "4i", 0.0455, 0, 0.9185], ["Ag", "4i", 0.3809, 0, 0.3883], ["Au", "4i", 0.4215, 0, 0.1822]], "relaxed_in": "r²SCAN", "starting_structure": "a calculated one from the Alexandria database"}, "ground_state": {"method": "r²SCAN", "program": "dft", "energy_above_hull_meV_per_atom": 31, "magnetic_order": "none"}, "notes_on_the_results": {"notes": ["The parameters are for atoms at rest. Velocities are for the γ ray of 77.3 keV. The splitting has the sign of eQVzz, for the ground level's tabulated quadrupole moment Q of +547 mb (Stone, IAEA, INDC(NDS)-0833, 2021).", "At Au the isomer shift comes out as +6.07 mm/s.", "By Löwdin's projections in the DFT code, Au's d orbitals hold 9.75 electrons, and dxy + dx²−y² − (dxz + dyz)/2 − dz² is 0.00, with z along the axis of Vzz. These counts move charge from anions to cations, so they compare only between sites with like neighbours, and to about 0.03 electron. A positive imbalance makes Vzz more positive, but uneven p orbitals, which aren't counted, often outweigh it.", "The isomer shift is against a source in Pt, from the density at the nucleus by a straight line that is fitted to the measured shifts of 12 sites. It misses those by nearly a fifth of their range, so the shift isn't given as a value."]}, "run_times": {"this_property": ["r²SCAN single point with electric field gradients (10 atoms, 1,512 k-points): 61 s on 16 vCPUs (Intel Xeon).", "r²SCAN single point with electric field gradients on a coarser k-mesh as a check (10 atoms, 588 k-points): 2.2 min on 4 vCPUs (Intel Xeon).", "r²SCAN single point (10 atoms, 384 k-points): 28 s on 16 vCPUs (AMD EPYC).", "Together these used 32 vCPU-minutes."]}}